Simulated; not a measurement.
{"material": "amorphous Si₈₄Zn₁₆ oxide", "family": "silicate glasses and oxynitrides", "design": {"base": "Si", "second": "Zn", "second_percent": 16, "third": null, "third_percent": 0, "fourth": null, "fourth_percent": 0, "nitrogen": 0}, "nominal_atomic_percent": {"O": 64.79, "Si": 29.58, "Zn": 5.63}, "method": "One cell of this glass, which learned potentials quenched from the melt and DFT then relaxed. One cell's values scatter about the glass's. Springs kept the hot anions from pairing. So fast a quench leaves more disorder than a real glass has, and the composition may really crystallise or unmix. VASP then calculated the cells in r²SCAN+rVV10 at one k-point, without spin. A cell counts as relaxed if no force is over 0.15 eV/Å. A learned potential proposes how the ions follow a strain or a field, and directions in which it slides are pinned. That can leave one cell's modulus a fifth too high. The moduli are Voigt's averages, an upper bound. Neighbours are counted within 1.32 times the cation's usual distance to its three nearest anions, and their means are over the cations. The mean bond length averages each kind of bond's median. The formation energy is from the elements' crystals and molecules, whose runs had their own cutoff and k-meshes, with no correction. The electrons' responses are plain r²SCAN's. The spectrum is of independent electrons on a finer mesh, with the empty bands raised by HSE06's shift. Tauc's line is fitted where α is 30,000 to 200,000 per cm, and no gap is given where it ends well below the cells' lowest transitions. The index is at 633 nm, from ε∞ in a finite field, with that spectrum's dispersion.", "check_against_measurements": {"summary": "Against measurements on dense films and bulk glasses of oxides and oxynitrides, this method's mean error, and its root-mean-square error in a change, were: density 1% low and 5% (45 cases); Young's modulus 18% low and 21% (29 cases); index 1% high and 3% (34 cases); dielectric constant κ 3% low and 37% (76 cases); Tauc gap 13% low and 23% (31 cases, and 1 with no value). Over amorphous materials of all sorts, they were 1% high and 2% for 50 bond lengths, and 1% high and 13% for 53 coordination numbers. No formation energy or thermal conductivity was compared.", "properties": {"density": {"bar": "met", "least_change_taken_as_resolved": "12%"}, "Young's modulus": {"bar": "missed, with an error in a change of 21% (23% among films), against a bar of 11% and 64% for predicting no change", "least_change_taken_as_resolved": "26%"}, "refractive index": {"bar": "missed, with an error in a change of 4.1% among films, against a bar of 3.5% and 19% for predicting no change", "least_change_taken_as_resolved": "7%"}, "dielectric constant κ": {"bar": "missed, with an error in a change of 37% (45% among films), against a bar of 15% and 90% for predicting no change", "least_change_taken_as_resolved": "57%"}, "Tauc gap": {"bar": "missed, with an error in a change of 23%, against a bar of 9% and 39% for predicting no change", "least_change_taken_as_resolved": "26%"}, "mean bond length": {"bar": "missed, with an error in a change of 2.7% among films, against a bar of 2% and 22% for predicting no change", "least_change_taken_as_resolved": "4%"}, "mean coordination number": {"bar": "missed, with an error in a change of 13% (15% among films), against a bar of 10% and 69% for predicting no change", "least_change_taken_as_resolved": "17%"}}}, "atoms_in_the_cell": {"O": 66, "Si": 30, "Zn": 6}, "density_g_per_cm3": 2.558, "youngs_modulus_gpa": 61.384, "mean_coordination": 3.944, "mean_bond_length_angstrom": 1.67, "formation_energy_ev_per_atom": -2.769, "static_dielectric_constant": 4.545, "refractive_index": 1.507, "tauc_gap_ev": 5.615, "bulk_modulus_gpa": 38.53, "shear_modulus_gpa": 24.862, "electronic_dielectric_constant": 2.243, "hse06_gap_between_levels_at_gamma_ev": 5.338, "failures": [], "structure_from_the_learned_potential": {"cubic_cell_side_angstrom": 11.412, "positions_angstrom": {"O": [[10.611, 4.576, 0.94], [7.435, 0.946, 10.24], [3.194, 9.996, 8.161], [9.916, 8.844, 1.577], [0.298, 2.11, 7.984], [2.9, 10.737, 1.372], [10.747, 7.107, 7.973], [4.309, 10.745, 3.49], [1.309, 0.03, 9.239], [4.547, 10.299, 6.05], [7.65, 3.783, 5.663], [11.353, 1.271, 4.919], [6.409, 3.857, 9.732], [3.13, 6.315, 3.492], [5.387, 8.716, 1.744], [5.258, 3.524, 0.77], [0.965, 8.837, 8.55], [2.643, 3.542, 1.074], [6.535, 11.334, 4.675], [1.698, 2.457, 10.203], [10.68, 0.36, 2.643], [8.88, 10.427, 5.261], [10.241, 5.347, 9.874], [5.598, 6.075, 7.697], [9.841, 8.087, 4.949], [4.345, 2.234, 5.681], [1.76, 3.209, 6.119], [11.031, 6.87, 2.964], [2.92, 1.756, 7.968], [3.922, 1.609, 2.232], [0.095, 10.115, 4.798], [4.906, 1.716, 10.443], [0.606, 6.661, 5.396], [9.339, 0.178, 0.427], [7.542, 9.134, 0.377], [0.253, 4.728, 7.706], [9.603, 5.533, 4.884], [2.281, 8.824, 5.93], [2.036, 11.362, 6.109], [0.451, 10.84, 0.425], [11.216, 1.986, 0.713], [9.04, 5.047, 7.499], [8.09, 10.448, 2.712], [5.793, 8.761, 4.313], [5.234, 8.081, 10.619], [10.335, 3.326, 6.024], [6.732, 1.01, 1.076], [7.649, 6.917, 9.268], [11.192, 6.975, 0.293], [2.28, 9.418, 10.683], [3.742, 4.103, 10.172], [3.91, 4.085, 7.426], [8.715, 1.273, 4.074], [1.907, 0.335, 3.529], [4.881, 5.219, 5.317], [1.301, 5.01, 10.757], [5.707, 6.35, 3.101], [10.337, 9.541, 7.134], [4.4, 4.006, 3.137], [8.743, 2.715, 0.735], [10.309, 2.965, 2.967], [7.697, 7.883, 2.654], [3.086, 6.525, 6.8], [5.411, 10.599, 11.125], [1.164, 8.684, 1.664], [10.009, 9.072, 9.77]], "Si": [[6.097, 7.895, 2.968], [4.466, 5.511, 3.74], [1.718, 9.889, 0.716], [10.652, 6.739, 4.557], [1.021, 0.044, 4.844], [11.225, 5.462, 11.168], [10.734, 8.702, 8.44], [5.16, 3.366, 10.542], [5.988, 0.683, 11.028], [1.577, 1.58, 8.853], [8.362, 9.116, 1.853], [5.305, 10.283, 4.639], [4.324, 5.54, 6.861], [4.061, 3.167, 1.802], [3.268, 0.21, 2.669], [1.972, 9.974, 9.206], [10.179, 9.539, 5.53], [10.817, 0.441, 1.032], [3.255, 2.77, 6.73], [10.398, 5.547, 8.287], [0.319, 3.299, 6.872], [11.19, 7.825, 1.675], [9.083, 4.386, 5.915], [10.208, 3.096, 1.345], [8.045, 11.215, 4.147], [8.15, 1.27, 0.28], [2.339, 3.767, 10.901], [10.281, 1.527, 3.722], [3.022, 10.106, 6.537], [5.812, 9.113, 0.23]], "Zn": [[5.901, 3.216, 5.501], [8.482, 8.182, 10.26], [2.407, 7.32, 4.796], [5.753, 7.308, 9.085], [1.401, 7.314, 7.126], [7.224, 5.145, 8.683]]}}, "structure_relaxed_by_dft": {"cubic_cell_side_angstrom": 11.414, "positions_angstrom": {"O": [[10.604, 4.58, 0.937], [7.429, 0.96, 10.248], [3.193, 9.989, 8.166], [9.923, 8.847, 1.582], [0.298, 2.111, 7.986], [2.906, 10.743, 1.374], [10.739, 7.111, 7.976], [4.312, 10.747, 3.494], [1.306, 0.024, 9.235], [4.552, 10.311, 6.059], [7.64, 3.792, 5.646], [11.356, 1.267, 4.925], [6.407, 3.856, 9.722], [3.116, 6.312, 3.495], [5.389, 8.714, 1.749], [5.263, 3.527, 0.767], [0.961, 8.833, 8.565], [2.646, 3.535, 1.075], [6.542, 11.34, 4.677], [1.707, 2.445, 10.208], [10.686, 0.364, 2.643], [8.9, 10.441, 5.248], [10.243, 5.349, 9.873], [5.601, 6.059, 7.698], [9.843, 8.09, 4.939], [4.342, 2.236, 5.667], [1.757, 3.204, 6.114], [11.042, 6.87, 2.963], [2.92, 1.747, 7.963], [3.935, 1.609, 2.233], [0.108, 10.111, 4.782], [4.895, 1.719, 10.455], [0.604, 6.673, 5.406], [9.341, 0.176, 0.423], [7.546, 9.14, 0.383], [0.248, 4.733, 7.7], [9.613, 5.532, 4.885], [2.294, 8.829, 5.928], [2.035, 11.365, 6.114], [0.453, 10.839, 0.43], [11.221, 1.991, 0.711], [9.034, 5.043, 7.497], [8.091, 10.462, 2.71], [5.797, 8.769, 4.322], [5.26, 8.085, 10.614], [10.333, 3.324, 6.021], [6.729, 1.006, 1.088], [7.654, 6.9, 9.278], [11.195, 6.98, 0.293], [2.287, 9.419, 10.69], [3.741, 4.113, 10.176], [3.906, 4.076, 7.429], [8.718, 1.288, 4.063], [1.914, 0.344, 3.531], [4.868, 5.216, 5.321], [1.294, 4.999, 10.759], [5.7, 6.358, 3.118], [10.361, 9.543, 7.122], [4.403, 4.011, 3.135], [8.745, 2.71, 0.748], [10.332, 2.972, 2.973], [7.703, 7.889, 2.661], [3.079, 6.523, 6.815], [5.413, 10.604, 11.137], [1.17, 8.687, 1.67], [9.992, 9.087, 9.766]], "Si": [[6.102, 7.9, 2.978], [4.457, 5.512, 3.743], [1.723, 9.892, 0.721], [10.657, 6.74, 4.555], [1.026, 0.042, 4.842], [11.223, 5.466, 11.169], [10.73, 8.709, 8.44], [5.158, 3.37, 10.541], [5.983, 0.688, 11.038], [1.576, 1.577, 8.852], [8.367, 9.125, 1.858], [5.31, 10.293, 4.646], [4.316, 5.534, 6.868], [4.066, 3.166, 1.802], [3.275, 0.214, 2.671], [1.972, 9.971, 9.212], [10.191, 9.541, 5.519], [10.821, 0.443, 1.03], [3.251, 2.762, 6.724], [10.394, 5.55, 8.284], [0.316, 3.298, 6.87], [11.197, 7.828, 1.676], [9.08, 4.385, 5.909], [10.212, 3.101, 1.351], [8.051, 11.229, 4.146], [8.15, 1.268, 0.288], [2.339, 3.762, 10.904], [10.288, 1.532, 3.724], [3.026, 10.112, 6.541], [5.819, 9.118, 0.237]], "Zn": [[5.894, 3.231, 5.491], [8.472, 8.179, 10.261], [2.408, 7.317, 4.81], [5.755, 7.28, 9.088], [1.392, 7.314, 7.137], [7.239, 5.132, 8.67]]}}, "run_times": ["melt and quench on the learned potential PET-MAD-S 1.6 (with VASP's single points, to correct its pressure), 4 runs (100 to 102 atoms): 5,287 to 7,011 s each on 4 vCPUs (AMD EPYC).", "r²SCAN+rVV10 relaxation in VASP, 6 runs (99 to 102 atoms): 599 to 2,643 s each on 16 vCPUs (AMD EPYC, Intel Xeon).", "r²SCAN response to a field in VASP, 4 runs (99 to 102 atoms): 860 to 1,718 s each on 16 vCPUs (AMD EPYC, Intel Xeon).", "r²SCAN response to a field in VASP (again, by damped steps, as the Born charges had missed their sum rule), 2 runs (100 to 102 atoms): 1,259 to 1,748 s each on 16 vCPUs (Intel Xeon).", "r²SCAN+rVV10 force constants in VASP, 4 runs (99 to 102 atoms): 790 to 2,014 s each on 16 vCPUs (AMD EPYC, Intel Xeon).", "r²SCAN+rVV10 elastic constants in VASP, 6 runs (99 to 102 atoms): 1,407 to 2,303 s each on 16 vCPUs (AMD EPYC, Intel Xeon).", "HSE06 levels in VASP, 4 runs (99 to 102 atoms): 138 to 295 s each on 16 vCPUs (AMD EPYC, Intel Xeon).", "r²SCAN optical spectrum in VASP, 4 runs (99 to 102 atoms): 391 to 714 s each on 16 vCPUs (AMD EPYC, Intel Xeon).", "melt and quench on the learned potential PET-MAD-S 1.6, 2 runs (99 atoms): 6,612 to 10,519 s each on 4 vCPUs (AMD EPYC)."]}